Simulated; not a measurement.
{"property": "capture of carriers at a defect's level", "host": "Hf₀.₅Zr₀.₅O₂ in hafnia's polar orthorhombic form, with Hf and Zr in alternate (001) planes", "formula": "HfZrO4", "space_group": "Pc", "defect": "La on a site of Zr next to Sc on a site of Hf", "symbol": "La_Zr–Sc_Hf", "level": "(-1/-2)", "method": "Every value is calculated by DFT, and not measured, in our plane-wave PAW DFT code. Each is under its method's name: the screened hybrid HSE06; DD-r²SCAN, which is r²SCAN with a share of 1/ε∞ = 0.205 of unscreened exact exchange; the middle-range hybrid HISS; or plain r²SCAN, whose gap is too narrow. The cell has 144 sites, on r²SCAN's lattice, with one mean-value k-point and smooth cutoffs centred on 510 eV (HSE06 and HISS) and 540 eV (DD-r²SCAN and r²SCAN). Each charge's start came from a search of many sites, shapes and spins in r²SCAN and HSE06, on an earlier build. HSE06 relaxed those starts. To find two states that a downhill path joins, one charge's structure is then given the other charge and relaxed. Each method relaxed both states at those spins, and followed each along the line through the minima, with closed shells kept unpolarised. Lower electronic states were searched for at both minima's structures, and not at the other points. The points take a looser SCF tolerance than the default, which moved a test's energy by under 0.2 meV. Where the carrier leaves its orbital on the defect, the difference of the two curves is extended as a straight line. Levels have Kumagai and Oba's correction (Phys. Rev. B 89, 195205), and count from that method's own band edges. The ions beyond the cell are added, as a second vibration that a point charge displaces, to the relaxation energies, Huang–Rhys factors, light, barriers and cross-sections. Cross-sections follow Alkauskas, Yan and Van de Walle (Phys. Rev. B 90, 075202), on each method's anharmonic curves. All take HSE06's electron–phonon coupling with the bands within 26 meV of the edge, uncorrected for the cell's charge, and a point charge's Sommerfeld factor at HSE06's harmonic mean mass. That analysis is by our own code. There is no spin–orbit coupling, dispersion term, vibrational entropy or narrowing of the gap by vibrations.", "lab_check": {"result": "This kind missed most of the marks that were set before it was compared with measurements. Only its levels passed. The figures are HSE06's, mostly for Si, Ge and GaN, and no gate oxide or silicon nitride was checked.", "levels": "Passed in HSE06 and DD-r²SCAN, and missed in the other two. 55 of 57 were found, and missed by 0.13 eV on average (10% of the gap), and by up to 0.67. DD-r²SCAN's missed by 0.13, HISS's by 0.18 and r²SCAN's by 0.28. Differences within a host missed by 0.14 eV, which is 90% of their mean size, though those over 0.2 eV had the right sign in 93% of pairs. The only three in oxides (Ga₂O₃ and ZnO) were all about 0.4 eV too shallow (34 to 71% of their depth). HSE06's gaps of GaN and AlN are 8% too narrow, and the other hybrids' 5 to 16% too wide. Oxides' gaps may be further off.", "relaxation_energies": "Missed. 20 were too large by 0.17 eV on average (53% of the measured mean), as an offset and not a factor, and the other hybrids' were larger still. In GaN about 0.07 eV of that comes from how the measured ones are defined. Changes within a host were good to 28%, and those over 0.1 eV had the right sign in 96% of pairs. Ten phonon energies were 37% too low, largely as they leave out the ions beyond the cell.", "light": "Missed. All 16 energies were too low, by 0.45 eV on average (17%; DD-r²SCAN's missed by 12% and HISS's by 11%) and by up to 1.3 in ZnO, though changes over 0.2 eV within a host all had the right sign. Ten widths in GaN were within 11% on average, but their order was unreliable.", "cross_sections": "Missed badly. 30 of 44 got a value. The 16 that release under three times their relaxation energy were off by a median factor of 10, and by up to 10⁵. The other 14 were off by a median factor of about 6,000, and by up to 10¹⁰ or more, nearly all too low, as were all 7 at attractive centres.", "barriers": "Missed. The cross-sections' own had a value for only 11, which missed by 0.02 eV on average, or as much as their size. Of the 16 classical barriers on the curves, 8 were under 0.1 eV, and the rest were 0.12 to 2.3 eV. So a high barrier or a small cross-section here doesn't show that the real capture is slow."}, "known_error": "A random sample, of 69 levels of 25 defects, was repeated in HSE06 in a cell about twice as large, at one k-point. In gaps over 2 eV the levels moved by 0.3% of the gap on average, the relaxation energies by 1.5% of their mean and the barriers by 5% of theirs. In narrower gaps those were 1.3%, 7% and 27%, the last mostly in a few cases. Cross-sections typically moved under twofold, but at worst by over 10⁵ (in Ge). By the later, fuller set of those repeats, about one in nine distances between the minima, and one in seven Huang–Rhys factors, moved by 10% or more. Searching 26 crossings in all coordinates changed their barriers by about 20% of their mean, and lowered 5 by over 0.1 eV. In a small cell, VASP's HSE06 repeated 172 sums of the two relaxation energies to 0.3% of their mean in the wider gaps, and to 0.5% in the narrower. In one more it ended in another electronic state, and was 55% higher. A barrier that rests on an extended curve is rough. Searching 61 defects again, with three times the random moves, found a lower state at 7 of their 183 stable charges (4%).", "definitions": "Q is the mass-weighted distance along the straight line from the higher charge's minimum (x = 0) to the lower's (x = 1). A charge's relaxation energy is its energy at the other's structure above its own minimum. Its phonon energy is from the cell's curvature along Q about that minimum, and its Huang–Rhys factor counts the phonons in its relaxation. A barrier on the curves is the least classical energy at which the two states meet, with the carrier at its band's edge. Tunnelling or a crossing off the line can make a real activation energy far lower, and a repulsive centre's field adds to it. Marcus's is (released − λ)²/4λ, for the mean relaxation energy λ, where the two are within twofold. A capture is inverted if it releases more than the final charge's relaxation energy. Light's energies are vertical ones, between the level and that band's edge. They're given where they lie in the gap and both charges keep the carrier on the defect, and don't show that it glows. A width is at half height, for a Gaussian. It takes one vibration along the line for all those in the cell, and so is narrower than they would give wherever soft and stiff ones both take part. A cross-section is for direct capture by many phonons alone, into one final structure, and is the coefficient over √(3kT/m), with the density-of-states mass. It leaves out capture through excited or hydrogen-like states, other vibrations, Auger capture and light, so a real one can be far larger. The carrier is taken to be in its band, though many oxides trap holes by themselves. A host's atom between the sites, with an empty site beside it, has sometimes just swung aside by about 1 Å, with its bonds whole. A small v is a vacancy.", "notes_with_values_in_HSE06_unless_they_name_another_method": ["In this host HSE06 traps a hole with no defect, about 0.35 eV from its band's edge. So a defect binds one only by as much as its level is deeper than that.", "Some of these results are doubtful; see the notes after them."], "band_gap_eV": {"HSE06": 5.62, "DD-r²SCAN": 6.33, "HISS": 6.49, "r²SCAN": 4.47}, "level_above_valence_band_eV": {"HSE06": 0.98, "DD-r²SCAN": 1.37, "HISS": 1.5, "r²SCAN": 0.34}, "distance_between_the_minima_u½Å": {"HSE06": 2.84, "DD-r²SCAN": 2.83, "HISS": 2.88, "r²SCAN": 2.61}, "longest_move_of_an_atom_Å": {"HSE06": 0.28, "DD-r²SCAN": 0.24, "HISS": 0.21, "r²SCAN": 0.28}, "part_of_each_relaxation_energy_from_ions_beyond_the_cell_eV": 0.29, "states": [{"charge": -1, "net_spin_μB": 1, "structure_in_HSE06": "One Sc lies on a 7-fold site of Hf, with 7 O at 2.09 to 2.36 Å. One La lies on a 7-fold site of Zr, with 8 O at 2.21 to 2.87 Å. Those two atoms are 3.77 Å apart.", "relaxation_is_a_rough_one_from_an_extended_curve_in": "HSE06, DD-r²SCAN and r²SCAN", "relaxation_energy_eV": {"HSE06": 1.11, "DD-r²SCAN": 1.22, "HISS": 1.35, "r²SCAN": 0.79}, "phonon_energy_meV": {"HSE06": 32, "DD-r²SCAN": 33, "HISS": 34, "r²SCAN": 27}, "Huang_Rhys_factor": {"HSE06": 29.0, "DD-r²SCAN": 32.0, "HISS": 35.0, "r²SCAN": 22.0}}, {"charge": -2, "net_spin_μB": 0, "structure_in_HSE06": "One Sc lies on a 7-fold site of Hf, with 7 O at 2.00 to 2.38 Å. One La lies on a 7-fold site of Zr, with 8 O at 2.22 to 2.89 Å. Those two atoms are 3.62 Å apart.", "relaxation_energy_eV": {"HSE06": 1.43, "DD-r²SCAN": 1.41, "HISS": 1.47, "r²SCAN": 1.16}, "phonon_energy_meV": {"HSE06": 33, "DD-r²SCAN": 34, "HISS": 35, "r²SCAN": 32}, "Huang_Rhys_factor": {"HSE06": 37.0, "DD-r²SCAN": 37.0, "HISS": 37.0, "r²SCAN": 31.0}}], "electron_capture": {"reaction": "La_Zr–Sc_Hf(-1) + e⁻ → La_Zr–Sc_Hf(-2)", "centre": "repulsive", "energy_released_eV": {"HSE06": 4.63, "DD-r²SCAN": 4.96, "HISS": 5.0, "r²SCAN": 4.12}, "Marcus's_barrier_eV": {"HSE06": 2.23, "DD-r²SCAN": "over 2.5", "HISS": 2.29, "r²SCAN": "over 2.5"}, "emitted_light_eV": {"HSE06": 3.21, "DD-r²SCAN": 3.54, "HISS": 3.53, "r²SCAN": 2.96}, "its_width_at_0_K_eV": {"HSE06": 0.61, "DD-r²SCAN": 0.6, "HISS": 0.6, "r²SCAN": 0.58}, "absorbed_light_that_frees_the_carrier_eV": {"HISS": 6.34}, "doubts_on_the_cross_section": "In HSE06 the capture releases over three times its relaxation energy, where one vibration gives far too little, and other routes usually take over.", "direct_multiphonon_cross_section_at_300_K_cm²": {"HSE06": "under 1e-24", "DD-r²SCAN": "under 1e-24", "HISS": "under 1e-24", "r²SCAN": "under 1e-24"}, "in_HSE06": {"coupling_eV_per_u½Å": 0.0077, "coupling_taken_at": "La_Zr–Sc_Hf(-1)", "Sommerfeld_factor_at_300_K": 0.015}}, "hole_capture": {"reaction": "La_Zr–Sc_Hf(-2) + h⁺ → La_Zr–Sc_Hf(-1)", "centre": "attractive", "energy_released_eV": {"HSE06": 0.98, "DD-r²SCAN": 1.37, "HISS": 1.5, "r²SCAN": 0.34}, "barrier_rests_on_an_extended_curve_in": "HSE06, DD-r²SCAN, HISS and r²SCAN", "barrier_on_the_curves_eV": {"HSE06": 0.0, "DD-r²SCAN": 0.01, "HISS": 0.01, "r²SCAN": 0.07}, "Marcus's_barrier_eV": {"HSE06": 0.02, "DD-r²SCAN": 0.0, "HISS": 0.0, "r²SCAN": 0.1}, "emitted_light_eV": {"HISS": 0.15}, "absorbed_light_that_frees_the_carrier_eV": {"HSE06": 2.41, "DD-r²SCAN": 2.79, "HISS": 2.97, "r²SCAN": 1.51}, "doubts_on_the_cross_section": "A value over 1.7e-14 cm² passes what s-wave scattering allows at 300 K, so it only shows that the capture is very fast.", "direct_multiphonon_cross_section_at_300_K_cm²": {"HSE06": 6.3e-13, "DD-r²SCAN": 6.4e-13, "HISS": 6.6e-13, "r²SCAN": 5.9e-14}, "its_range_among_the_hybrids_in_decades": 0.0, "in_HSE06": {"coupling_eV_per_u½Å": 0.04, "coupling_taken_at": "La_Zr–Sc_Hf(-1)", "Sommerfeld_factor_at_300_K": 18.0, "coefficient_at_300_K_cm³_per_s": 4.7e-06, "cross_section_cm²": {"150 K": 1.4e-12, "450 K": 3.7e-13}, "its_activation_energy_near_300_K_eV": -0.03}}, "agreement_between_methods": {"the_level_lies": {"in the gap's lower half": "HSE06, DD-r²SCAN, HISS and r²SCAN"}, "the_lower_barrier_on_the_curves_is": {"the hole's": "HSE06, DD-r²SCAN, HISS and r²SCAN"}, "the_electron's_capture_is": {"inverted": "HSE06, DD-r²SCAN, HISS and r²SCAN"}, "the_hole's_capture_is": {"not inverted": "HSE06 and r²SCAN", "inverted": "DD-r²SCAN and HISS"}, "range_of_λ_among_the_hybrids_as_percent_of_its_mean": 10}, "atoms_in_HSE06": {"orbital_that_takes_the_carrier": "By Löwdin's projections at x = 0.5 and one k-point, which can make like atoms differ, it has 54% on O2 (mostly p) and 22% on O13 (mostly p), and 6% on the half of the atoms that is furthest from the defect.", "bonds_and_near_distances_that_change_most_Å_from_-1_to_-2": ["O2–O13 2.32 → 2.69", "Hf2–O13 2.263 → 2.124", "O2–Sc1 2.103 → 1.996", "O2–La1 2.461 → 2.355", "Hf1–O2 2.115 → 2.010", "Hf1–O14 2.221 → 2.308", "O3–Sc1 2.136 → 2.219"], "columns": "atom | place at x = 0, in Å from the defect's middle | move to x = 1, in Å | moments at x = 0 and 1, in μB | Bader charges likewise", "nearest_atoms": ["Sc1 | 0.14 -1.36 1.29 | -0.04 0.12 0.00 | 0.00 0.00 | 2.17 2.17", "O1 | -1.31 -2.25 2.50 | -0.01 0.02 0.00 | 0.00 0.00 | -1.38 -1.38", "O2 | -1.07 0.24 0.69 | 0.18 0.18 0.12 | 0.64 0.00 | -0.96 -1.37", "O3 | 1.35 -2.63 2.52 | 0.00 0.02 0.00 | 0.00 0.00 | -1.38 -1.39", "O4 | 1.19 -2.66 -0.05 | -0.01 0.03 0.00 | 0.00 0.00 | -1.40 -1.40", "O5 | 0.61 -0.25 3.07 | 0.01 -0.01 0.06 | 0.01 0.00 | -1.36 -1.36", "O6 | 1.67 -0.11 0.38 | 0.09 -0.01 -0.01 | 0.03 0.00 | -1.39 -1.39", "O7 | 0.70 -0.47 -2.19 | 0.02 0.01 -0.01 | 0.00 0.00 | -1.35 -1.36", "O8 | 1.24 2.59 0.07 | 0.02 0.01 0.00 | 0.00 0.00 | -1.38 -1.38", "O9 | -1.52 -2.30 -0.10 | -0.02 0.03 0.00 | 0.01 0.00 | -1.38 -1.39", "O10 | -2.12 0.35 -2.16 | -0.01 0.01 0.03 | 0.00 0.00 | -1.35 -1.36", "O11 | -1.40 2.92 -2.65 | 0.00 -0.01 0.01 | 0.00 0.00 | -1.39 -1.40", "Hf1 | -2.61 1.55 1.31 | 0.06 -0.11 -0.03 | -0.01 0.00 | 2.76 2.75", "O13 | -3.34 -0.20 0.50 | -0.14 -0.02 -0.01 | 0.25 0.00 | -1.24 -1.39", "O14 | -4.15 2.45 -0.01 | -0.01 0.00 -0.02 | 0.00 0.00 | -1.39 -1.39", "Hf2 | -5.19 -1.27 1.25 | 0.00 0.02 -0.02 | 0.01 0.00 | 2.77 2.77"]}, "curves_in_HSE06": {"columns": "x | Q in u½Å | the cell's energy in eV above its own minimum, of La_Zr–Sc_Hf(-1) | of La_Zr–Sc_Hf(-2). Brackets mark a point that the curve leaves out, as one charge's electrons are changing their state there or before it, and a dash one that wasn't obtained.", "points": ["-1.51 | -4.28 | 2.619 | (7.599)", "-1.13 | -3.20 | 1.414 | 5.438", "-0.76 | -2.15 | 0.613 | 3.643", "-0.39 | -1.10 | 0.155 | 2.232", "0.00 | 0.00 | 0.000 | 1.139", "0.25 | 0.71 | 0.060 | 0.633", "0.50 | 1.42 | 0.228 | 0.278", "0.75 | 2.13 | 0.479 | 0.069", "1.00 | 2.84 | (0.743) | 0.000", "1.36 | 3.85 | (0.921) | 0.135", "1.76 | 4.98 | – | 0.592", "2.17 | 6.15 | – | 1.394", "2.61 | 7.40 | – | 2.598"]}, "host_crystal": {"primitive_cell_Å": ["0.0000 5.0511 0.0000", "-0.0077 0.0000 5.0781", "5.2654 0.0000 -0.0080"], "supercell_matrix": [[-2, 1, -1], [1, -2, -1], [-1, -2, 1]], "nearest_image_Å": 12.5, "means_over_directions_in_r²SCAN": {"optical_permittivity": 4.88, "static_permittivity": 23.6, "mean_longitudinal_optical_phonon_meV": 83}, "masses_of_one_band_and_valley_in_HSE06": {"electron": {"density_of_states": 1.8, "harmonic_mean": 1.8}, "hole": {"density_of_states": 2.5, "harmonic_mean": 1.7}}}, "notes_on_the_results": {"notes_with_values_in_HSE06_unless_they_name_another_method": ["This La_Zr–Sc_Hf(-1) lies 0.07 eV above the lowest that was found at that charge, and so is metastable. The level between the two charges' lowest states is at 1.06 eV from the valence band's edge.", "La_Zr–Sc_Hf(-1) is never the lowest charge (a negative U), by at least 0.23 eV: 0 and -2 are equal at 1.29 eV from the valence band's edge.", "In the search for starts this pair at -2 lay above its separated parts at every Fermi level, so there it isn't bound, and would last only while they can't move."]}, "run_times": ["HSE06 relaxation and search for lower electronic states in our DFT code, 4 runs (144 atoms): 32 to 60 s each on one H100.", "HSE06 in our DFT code: both charges' relaxations, the points of both curves, and the searches for lower electronic states (144 atoms): 222 s on one H100.", "HSE06 relaxation of the perfect supercell, and band edges in the primitive cell, in our DFT code (144 atoms): 24 s on one H200.", "HSE06 electron–phonon couplings with the band edges in our DFT code (144 atoms): 151 s on one H100.", "DD-r²SCAN in our DFT code: both charges' relaxations, the points of both curves, and the searches for lower electronic states (144 atoms): 289 s on one H100.", "DD-r²SCAN relaxation of the perfect supercell, and band edges in the primitive cell, in our DFT code (144 atoms): 24 s on one H200.", "HISS in our DFT code: both charges' relaxations, the points of both curves, and the searches for lower electronic states (144 atoms): 480 s on one H100.", "HISS relaxation of the perfect supercell, and band edges in the primitive cell, in our DFT code (144 atoms): 34 s on one H200.", "r²SCAN in our DFT code: both charges' relaxations, the points of both curves, and the searches for lower electronic states (144 atoms): 1,502 s on 32 vCPUs (AMD EPYC 9755).", "r²SCAN relaxation of the perfect supercell, and band edges in the primitive cell, in our DFT code (144 atoms): 17 s on 32 vCPUs (AMD EPYC)."]}